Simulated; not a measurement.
{"formula": "Zr3PtCu2Al3", "space_group": "P-62m", "property": "orbital make-up of the electronic states", "method": {"name": "r²SCAN, with Löwdin's projections of the states", "program": "our DFT code", "known_error": "In our tests on 61 crystals, our DFT code and VASP agreed within 0.05 eV on a centre and 1 point on a share nine times in ten, but another choice of orbitals often changes a share by 10 to 60% of itself, and typically moves a centre by 0.1 eV, or by 0.3 for an early metal's d and 0.7 for a metal's p."}, "notes": ["Our DFT code projects the states on free atoms' orbitals, made orthogonal by Löwdin's method, and our own script averages over energy, so counts and shares are approximate.", "A shell's centre is the mean energy of the middle 80% of its filled states, over all its element's atoms, and its marks are the means around their 10% and 90% points. Its count includes its share of the bonds, so a formally empty shell has one too.", "Energies are from the Fermi level, and states are counted down to −12 eV, or −17 for Zr 4d and Al 3p. A shell may have gaps between its marks, so its centre is a mean and needn't be a level. Weight in a distant band can pull a mark far out, and the centre too.", "Densities of states are of both spins, and are converged to about 5%, except beside narrow peaks and in dips. Those at the Fermi level are averaged over about 0.1 eV, so beside a steep edge they take in its tail.", "The rest of the states lies in shells that aren't named, such as most elements' outer s, or in no orbital, as between the atoms. Most metals' empty p shells aren't projected on, so their neighbours' counts and shares take in part of that weight.", "These states are calculated without spin–orbit coupling, which would split Pt 5d."], "values": {"filled_shells": {"Zr 4d": {"electrons_per_atom": 3.1, "centre_eV": -1.96, "lower_mark_eV": -5.1, "upper_mark_eV": -0.3}, "Pt 5d": {"electrons_per_atom": 8.9, "centre_eV": -4.48, "lower_mark_eV": -5.9, "upper_mark_eV": -2.7}, "Cu 3d": {"electrons_per_atom": 9.6, "centre_eV": -3.5, "lower_mark_eV": -4.0, "upper_mark_eV": -2.8}, "Al 3p": {"electrons_per_atom": 2.5, "centre_eV": -2.98, "lower_mark_eV": -6.5, "upper_mark_eV": -0.5}}, "states_at_the_fermi_level_per_eV_per_atom": 0.43, "mean_states_per_eV_per_atom_in_ranges_from_the_fermi_level": {"−1.5 to 0 eV": 0.73, "−0.3 to 0 eV": 0.59, "0 to 0.3 eV": 0.34, "0 to 1.5 eV": 0.5}, "shares_at_the_fermi_level_percent": {"Zr 4d": 64, "Al 3p": 13, "Cu 3d": 8, "Pt 5d": 3, "the rest": 12}, "states_at_the_fermi_level_per_eV_per_atom_of_its_element": {"Zr 4d": 0.82, "Pt 5d": 0.11, "Cu 3d": 0.15, "Al 3p": 0.17}}, "structure": {"cell": {"a": 6.594, "c": 4.047}, "sites": [["Zr", "3f", 0.421, 0, 0], ["Pt", "1a", 0, 0, 0], ["Cu", "2d", "1/3", "2/3", 0.5], ["Al", "3g", 0.7504, 0, 0.5]], "relaxed_in": "r²SCAN", "starting_structure": "a calculated one from the Open Quantum Materials Database"}, "ground_state": {"method": "r²SCAN", "program": "our DFT code", "energy_above_hull_meV_per_atom": 0, "magnetic_order": "none"}, "notes_on_the_results": {"notes": ["Within 1.5 eV of the Fermi level the density of states, per eV and atom and averaged over about 0.1 eV, is highest (0.93) at −0.45 eV. It stays above half of that from −1.58 to −0.03 eV, which reaches beyond those 1.5 eV. Within 1.5 eV of the Fermi level it is lowest (0.25) at +0.45 eV."]}, "run_times": {"this_property": ["Our DFT code, r²SCAN single point with density of states (9 atoms, 324 k-points, 2,304-point k-mesh for the density of states): 22 s on 16 vCPUs (AMD EPYC)."]}}